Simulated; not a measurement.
{"what": "The passage of one W atom through monolayer 1T-SnS₂ with two S vacancies, one in each face and as close as they can be.", "series": ["Metals through monolayer 1T-SnS₂ with two S vacancies, one in each face and as close as they can be (the metal changes)", "W through openings in monolayer 1T-SnS₂ (the opening changes)", "W through sheets with two chalcogen vacancies, one in each face and as close as they can be (the sheet changes)"], "method": "Plane-wave PAW DFT in our DFT code, with a smooth cutoff about 330 eV, Gaussian smearing of 0.01 eV, a dipole correction and a search for lower electronic states at each minimum and top. Structures, and every value that names no other method, are from r²SCAN+rVV10 on Γ alone, at its own lattice constant. The values of HSE06+rVV10, rev-vdW-DF2, RPBE are single points at those structures, and not their own minima or saddles. HSE06's rVV10 has our DFT code's own fitted damping. RPBE has no dispersion. Each value under energies includes the change that r²SCAN+rVV10 gave on a Γ-centred 3×3 k-mesh. The periodic cell is neutral, with one guest, and the sheet free-standing, with no substrate, metal film or field. Energies are static, with no zero-point or thermal terms, and with collinear spin and no spin–orbit coupling.", "search": "The learned potential PET-MAD-S 1.6 proposed the structures: it dropped the atom on up to ten spots of each face (or of one, where they're alike) and put it at 16 random places in the sheet, all within 3.4 Å of the defect's middle, and relaxed 14 ways through, of which 3 had their minima relaxed in DFT. The minima and tops given here were then relaxed in r²SCAN+rVV10, with every atom free and the cell fixed, the tops by a climbing elastic band. The atom was also dropped into the widest channel in r²SCAN+rVV10 itself. The path is the lowest over all those hops, which may be joined through copies by symmetry. Hops that looked far lower than the highest weren't climbed. No path was tried on which the atom stays behind in place of one of the sheet's, so a lower route may exist.", "lab_check": "The barriers are unchecked, as we found no measured one for a metal's passage through a known opening. Against related measurements, mostly on supported sheets or bulk crystals, r²SCAN+rVV10 missed two of our marks. Taking a top under the free atom's energy plus 0.3 eV as passable, it gave 4 of 5 reported outcomes (3 of them inferred with DFT's help), but not the only one that was blocked, Au at bilayer silica. For K on graphene it gave a binding 46% (0.46 eV) stronger, and a height just over 7% lower, than those on graphite, against marks of 25% and 7%. It met our marks on 6 bond lengths in graphene's holes (1.2% off on average; 4 are EXAFS fits of N-doped carbon powders) and on adatoms' sites and magnetism (5 of 6 right, but not Co's site).", "known_errors": "The search can miss a lower path or minimum. A second one, with other random starts and twice the effort, moved 5 of 58 random cases' barriers by over 0.1 eV: one down by 0.4 eV (53%), and four up by 8 to 14%. Another learned potential led DFT to a barrier over 0.1 eV lower in 2 of 27 (by 4 to 5%), and to such a deeper minimum in 1 of 28 (by 7% of its binding). Cells about twice as large moved 10 barriers by 0.05 eV on average (1.5% of their mean, but 45% of the smallest), and their binding energies by up to 7%, though the cases that depend most on the k-mesh weren't among them. In 4 cases VASP, on the same structures, differed by up to 0.02 eV in the barrier (at most 8%) and up to 0.13 eV in the binding energy (29% of that one).", "definitions": "A minimum counts if the guest has pulled none of the sheet's atoms from its place and lies within 4.2 Å of the defect's axis, or else only where no other was found. A landing is the lowest such one that an atom dropped from that side relaxed into, which can lie within the sheet, or at which the proposed paths stopped at over 2.0 Å from the middle on that side, if the way from there has the same top. A barrier is the path's top over that landing, so it leaves out the energy to get away again afterwards. The binding energy is the free atom's and the empty sheet's, less that of the deepest minimum that counts, which needn't lie on the path. A height is over the sheet's middle plane, as that lies about the atom. The solid metal is bcc W. An atom is out of its place if it has lost over half of its bonds or, except at a landing, if the guest has taken its site. Such exchanges weren't searched for, and can lie much deeper.", "empty_sheet": {"cell": "Sn16S30", "unstrained_lattice_constant_A": 3.655, "faces_are_alike": true, "widest_straight_channel_radius_to_the_nuclei_A": 2.09, "cell_moment_muB": {"r²SCAN+rVV10": 0.0, "HSE06+rVV10": 0.0, "rev-vdW-DF2": 0.0, "RPBE": 0.0}, "highest_filled_and_lowest_empty_level_from_the_upper_vacuum_eV": {"r²SCAN+rVV10": [-6.17, -5.03], "HSE06+rVV10": [-6.42, -4.85]}, "about": "This is the lowest form that was found from starts near the plain cut. One whose atoms have hopped to other sites could be lower.", "largest_move_as_the_opening_relaxed_A": 0.64}, "free_atom_moment_muB": {"r²SCAN+rVV10": 6.0, "HSE06+rVV10": 6.0, "rev-vdW-DF2": 6.0, "RPBE": 6.0}, "outcome": "A trap lies on the path, out of which the atom has to climb about 2.2 eV in r²SCAN+rVV10, more than the barrier from above.", "energies": {"barrier_from_above_eV": {"r²SCAN+rVV10": 1.47, "HSE06+rVV10": 1.7, "rev-vdW-DF2": 1.17, "RPBE": 1.12}, "binding_energy_eV": {"r²SCAN+rVV10": 6.61, "HSE06+rVV10": 6.63, "rev-vdW-DF2": 7.15, "RPBE": 5.98}, "top_over_the_free_atom_eV": {"r²SCAN+rVV10": -5.14, "HSE06+rVV10": -4.92, "rev-vdW-DF2": -5.97, "RPBE": -4.85}, "deepest_minimum_over_the_solid_metal_eV": {"r²SCAN+rVV10": 1.75}, "top_over_the_solid_metal_eV": {"r²SCAN+rVV10": 3.22}}, "agreement": {"barrier_from_above": "The 4 functionals span 0.58 eV (39% of r²SCAN+rVV10's value), and agree on the sign.", "binding_energy": "The 4 functionals span 1.17 eV (18% of r²SCAN+rVV10's value), and agree on the sign.", "top_over_the_free_atom": "The 4 functionals span 1.12 eV (22% of r²SCAN+rVV10's value), and agree on the sign."}, "landing_from_above": {"height_A": 1.19, "nearest_neighbours_A": {"S": [2.21, 2.21], "Sn": [2.59, 2.75, 2.75]}, "guest_hirshfeld_moment_muB": 0.0, "guest_bader_charge_e": 0.95, "sheet_bonds_opened": ["S–Sn from 2.44 to 3.33 Å", "S–Sn from 2.51 to 3.33 Å"], "sheet_bonds_made": ["S–Sn from 2.97 to 2.45 Å"], "largest_move_of_a_sheet_atom_A": 0.99, "cell_moment_muB": {"r²SCAN+rVV10": 0.0, "HSE06+rVV10": 0.0, "rev-vdW-DF2": 0.0, "RPBE": 0.0}, "highest_filled_and_lowest_empty_level_from_the_upper_vacuum_eV": {"r²SCAN+rVV10": [-5.93, -5.16], "HSE06+rVV10": [-6.16, -4.93]}}, "top_of_the_path": {"height_A": 1.04, "nearest_neighbours_A": {"S": [2.14, 2.16], "Sn": [2.66, 2.75, 2.99]}, "guest_hirshfeld_moment_muB": 0.0, "guest_bader_charge_e": 1.02, "sheet_bonds_opened": ["S–Sn from 2.58 to 3.95 Å", "S–Sn from 2.55 to 3.17 Å", "S–Sn from 2.44 to 3.57 Å", "S–Sn from 2.51 to 3.46 Å"], "sheet_bonds_made": ["S–Sn from 2.97 to 2.52 Å"], "largest_move_of_a_sheet_atom_A": 2.27, "cell_moment_muB": {"r²SCAN+rVV10": 0.0, "HSE06+rVV10": 0.0, "rev-vdW-DF2": 0.0, "RPBE": 0.0}, "highest_filled_and_lowest_empty_level_from_the_upper_vacuum_eV": {"r²SCAN+rVV10": [-5.59, -5.06], "HSE06+rVV10": [-5.72, -4.86]}, "energy_of_bending_the_sheet_alone_eV": 5.9}, "lower_minimum_with_an_atom_of_the_sheet_out_of_its_place": {"under_the_deepest_that_counts_eV": 0.92, "height_A": -0.42, "from_the_axis_A": 1.98, "nearest_neighbours_A": {"S": [2.27, 2.28, 2.31, 2.47, 2.54], "Sn": [2.93]}, "sheet_bonds_opened": ["S–Sn from 2.58 to 4.80 Å", "S–Sn from 2.74 to 4.28 Å", "S–Sn from 2.44 to 4.27 Å", "S–Sn from 2.55 to 6.20 Å"], "sheet_bonds_made": ["S–Sn from 6.20 to 2.60 Å"]}, "path": {"about": "From above to below, in r²SCAN+rVV10, without the finer mesh. Energies count from the landing from above, and the images' include the smearing's entropy.", "steps": [{"minimum_eV": 0.0, "height_A": 1.19, "nearest_neighbours_A": {"S": [2.21, 2.21], "Sn": [2.59, 2.75, 2.75]}}, {"hop": "climbed", "top_eV": 1.38, "images_height_A": [1.19, 1.23, 1.04, 0.95, 0.87, 1.1, 1.41], "images_eV": [0.0, 0.42, 1.38, 1.18, 0.94, 0.96, 0.79], "images_cell_moment_muB": [0, 0, 0, 0, 0, 0, 0]}, {"minimum_eV": 0.79, "height_A": 1.41, "nearest_neighbours_A": {"S": [2.21, 2.24, 2.37], "Sn": [2.72, 2.73, 2.83]}}, {"hop": "climbed", "top_eV": 1.16, "images_height_A": [1.41, 0.91, 0.62, 0.51, 0.53, 0.4, 0.36, 0.57, 0.72], "images_eV": [0.79, 0.95, 0.95, 1.16, 1.11, 0.9, 0.73, -0.34, -0.64], "images_cell_moment_muB": [0, 0, 0, 0, 0, 0, 0, 0, 0]}, {"minimum_eV": -0.64, "height_A": 0.72, "nearest_neighbours_A": {"S": [2.17, 2.28, 2.28, 2.55], "Sn": [2.8, 2.8, 3.18]}}, {"hop": "climbed", "top_eV": 1.11, "images_height_A": [0.72, 0.55, 0.38, 0.09, 0.04, -0.37, -0.44, -0.32], "images_eV": [-0.64, -0.23, 0.66, 0.76, 0.48, 0.7, 1.11, 0.24], "images_cell_moment_muB": [0, 0, 0, 0, 0, 0, 0, 0], "its_dips_relaxed": [{"minimum_eV": 0.35, "height_A": -0.21, "nearest_neighbours_A": {"S": [2.15, 2.33, 2.38], "Sn": [2.79, 2.85, 3.19]}}]}, {"minimum_eV": 0.24, "height_A": -0.32, "nearest_neighbours_A": {"S": [2.3, 2.32, 2.33], "Sn": [2.83, 2.92, 2.99]}}, {"hop": "climbed", "top_eV": 1.23, "images_height_A": [-0.32, -0.4, -0.73, -0.86, -0.99, -0.78, -0.73, -0.42], "images_eV": [0.24, 1.23, 0.42, 0.71, 0.56, 0.13, -0.7, -0.92], "images_cell_moment_muB": [0, 0, 0, 0, 0, 0, 0, 0], "its_dips_relaxed": [{"minimum_eV": -0.31, "height_A": -0.65, "nearest_neighbours_A": {"S": [2.25, 2.27, 2.36, 2.51], "Sn": [2.73, 2.81, 3.16]}}]}, {"minimum_eV": -0.92, "height_A": -0.42, "nearest_neighbours_A": {"S": [2.27, 2.28, 2.31, 2.47, 2.54], "Sn": [2.93]}}, {"hop": "climbed", "top_eV": 1.28, "images_height_A": [-0.42, -0.56, -0.86, -0.97, -1.17, -0.93, -0.67, -1.09, -1.38], "images_eV": [-0.92, -0.78, -0.37, 0.77, 1.28, 0.73, -0.3, -0.09, -0.03], "images_cell_moment_muB": [0, 0, 0, 0, 0, 0, 0, 0, 0], "its_dips_relaxed": [{"minimum_eV": -0.31, "height_A": -0.65, "nearest_neighbours_A": {"S": [2.24, 2.27, 2.36, 2.51], "Sn": [2.73, 2.81, 3.17]}}]}, {"minimum_eV": -0.03, "height_A": -1.38, "nearest_neighbours_A": {"S": [2.22, 2.22, 2.3], "Sn": [2.75, 2.76, 2.98]}}, {"hop": "climbed", "top_eV": 1.01, "images_height_A": [-1.38, -1.43, -1.51, -1.18, -1.42, -1.2], "images_eV": [-0.03, -0.12, 0.15, 1.01, 0.26, 0.0], "images_cell_moment_muB": [0, 0, 0, 0, 0, 0], "its_dips_relaxed": [{"minimum_eV": -0.3, "height_A": -1.43, "nearest_neighbours_A": {"S": [2.22, 2.23, 2.3], "Sn": [2.73, 2.77, 3.01]}}]}, {"minimum_eV": 0.0, "height_A": -1.19, "nearest_neighbours_A": {"S": [2.21, 2.21], "Sn": [2.59, 2.75, 2.75]}}], "crosses_this_far_from_the_axis_A": 1.2, "higher_paths_tops_eV": [1.85, 2.13]}, "structures": {"about": "Cartesian positions in Å, from r²SCAN+rVV10, of the guest and of 24 of the sheet's atoms about its way.", "cell": [[14.62, 0.0, 0.0], [-7.31, 12.662, 0.0], [0.0, 0.0, 17.0]], "empty": ["Sn -0.93 1.43 -0.62", "Sn -2.73 4.71 -0.12", "S -0.83 3.43 1.08", "S -2.94 2.68 -1.66", "Sn 2.73 -4.71 0.12", "Sn 0.93 -1.43 0.62", "S 2.94 -2.68 1.66", "S 0.83 -3.43 -1.08", "Sn 2.96 1.70 -0.58", "S 4.48 0.63 1.28", "S 2.75 -0.53 -1.54", "Sn 0.91 4.70 -0.26", "S 2.71 3.53 1.17", "S 1.10 2.77 -1.89", "Sn 4.54 -1.55 -0.04", "S -4.83 -2.78 1.72", "Sn -4.54 1.55 0.04", "S -2.75 0.53 1.54", "S -4.48 -0.63 -1.28", "S -4.50 3.69 1.45", "Sn -0.91 -4.70 0.26", "Sn -2.96 -1.70 0.58", "S -1.10 -2.77 1.89", "S -2.71 -3.53 -1.17"], "landing_from_above": ["W -1.21 -0.70 1.23", "Sn -0.79 1.67 -0.12", "Sn -2.72 4.77 0.02", "S -0.87 3.69 1.44", "S -2.76 2.61 -1.41", "Sn 2.77 -4.74 0.02", "Sn 1.05 -1.51 -0.12", "S 2.76 -2.60 1.43", "S 0.87 -3.70 -1.41", "Sn 2.68 1.55 0.31", "S 4.78 0.40 1.58", "S 2.80 -0.58 -1.56", "Sn 0.94 4.75 -0.04", "S 2.74 3.94 1.58", "S 0.90 2.72 -1.56", "Sn 4.58 -1.57 -0.04", "S -4.61 -2.66 1.25", "Sn -4.60 1.63 0.04", "S -2.82 0.60 2.00", "S -4.64 -0.44 -1.62", "S -4.55 3.73 1.51", "Sn -0.89 -4.80 0.04", "Sn -2.95 -1.70 -0.41", "S -0.90 -2.74 2.00", "S -2.70 -3.80 -1.62"], "top_of_the_path": ["W -1.49 -0.56 1.22", "Sn 0.26 1.56 1.31", "Sn -2.70 4.57 0.05", "S -0.79 3.80 1.77", "S -2.62 2.42 -1.26", "Sn 2.73 -4.77 -0.02", "Sn 0.89 -1.53 -0.31", "S 2.59 -2.49 1.34", "S 0.98 -3.66 -1.56", "Sn 2.92 1.72 -0.05", "S 4.63 0.55 1.40", "S 2.76 -0.38 -1.54", "Sn 0.93 4.74 0.09", "S 2.90 3.75 1.48", "S 0.76 2.45 -1.11", "Sn 4.51 -1.59 -0.07", "S -4.66 -2.64 1.17", "Sn -4.66 1.66 -0.25", "S -3.05 0.50 2.23", "S -4.76 -0.47 -1.79", "S -4.61 3.59 1.45", "Sn -0.89 -4.68 0.17", "Sn -3.08 -1.72 -0.56", "S -0.96 -2.48 2.07", "S -2.83 -3.80 -1.73"]}, "run_times": ["relaxation with r²SCAN+rVV10 in our DFT code (3 atoms): 7 s on 8 vCPUs (AMD EPYC).", "starting structures, relaxed by the learned potential PET-MAD-S 1.6 (46 atoms): 40 s on 4 vCPUs (AMD EPYC).", "r²SCAN+rVV10 relaxations in our DFT code, with searches for lower electronic states, 47 runs (46 to 47 atoms): 23 to 327 s each on 16 vCPUs (AMD EPYC).", "a search for resting places and paths, by the learned potential PET-MAD-S 1.6 (47 atoms): 2,769 s on 8 vCPUs (AMD EPYC).", "r²SCAN+rVV10 climbing elastic band in our DFT code, with a search for lower electronic states at its top, 17 runs (47 atoms): 225 to 1,516 s each on 16 vCPUs (AMD EPYC, Intel Xeon).", "single points in our DFT code, with searches for lower electronic states, by r²SCAN+rVV10, rev-vdW-DF2, RPBE, 4 runs (1 to 47 atoms): 25 to 730 s each on 16 vCPUs (AMD EPYC).", "HSE06+rVV10 single point in our DFT code, started from r²SCAN+rVV10's, with searches for lower electronic states, 4 runs (1 to 47 atoms): 11 to 38 s each on one H200.", "single points in our DFT code, with searches for lower electronic states, by r²SCAN+rVV10 (46 atoms): 269 s on 16 vCPUs (AMD EPYC).", "r²SCAN+rVV10 relaxation of the solid metal in our DFT code (1 atoms): 11 s on 8 vCPUs (AMD EPYC)."]}